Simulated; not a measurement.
{"formula": "NbP", "space_group": "I4_1md", "property": "core-level binding energy in X-ray photoemission", "of": {"line": "P 2p3/2"}, "method": {"name": "HSE06 without the valence electrons' spin–orbit coupling, with a core electron lifted to the Fermi level on one atom in a supercell of 36 atoms, and the valence electrons relaxed (ΔSCF)", "program": "dft", "known_error": "In our tests without moments, this calculation in HSE06 missed 25 measured lines of B to Ti by 0.45 eV on average, mostly on the low side."}, "notes": ["The energies are the calculation's own, with no measured line to set their scale. In the supercell, the DFT code's search for a lower state of the electrons was off. Satellites, vibrations and surfaces are left out."], "caution": "Some of these results are doubtful; see the notes after them.", "values": {"binding_energy_from_the_fermi_level_eV": 128.54, "counted_from": "the Fermi level"}, "structure": {"cell": {"a": 3.34, "c": 11.449}, "sites": [["Nb", "4a", 0, 0, 0], ["P", "4a", 0, 0, 0.4171]], "relaxed_in": "r²SCAN", "starting_structure": "a calculated one from the Materials Project"}, "ground_state": {"method": "r²SCAN", "program": "dft", "energy_above_hull_meV_per_atom": 0, "magnetic_order": "none"}, "notes_on_the_results": {"notes": ["The crystal has few states at the Fermi level, so the lifted electron may raise that level in the supercell, and the energy with it. In r²SCAN such crystals' lines lay up to 0.8 eV above those with the electron taken out.", "The same calculation in plain r²SCAN gives 130.25 eV. Part of that difference is the core's own, and alike in all of the element's crystals.", "The remaining notes are on the crystal's structure and ground state.", "The ground state's bands, in r²SCAN, touch or overlap only slightly, and that functional can close a real gap."]}, "run_times": {"this_property": ["HSE06 single point (4 atoms, 400 k-points): 61 s on 16 vCPUs (AMD EPYC).", "HSE06 ΔSCF core-level binding energy from a ground state and a spin-polarised core-hole run (36 atoms, 45 k-points): 15 min on 32 vCPUs (AMD EPYC).", "r²SCAN single point (4 atoms, 405 k-points): 21 s on 4 vCPUs (Intel Xeon).", "r²SCAN ΔSCF core-level binding energy from a ground state and a spin-polarised core-hole run (36 atoms, 45 k-points): 93 s on 16 vCPUs (AMD EPYC).", "Together these used 8.8 vCPU-hours."]}}